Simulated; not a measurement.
{"formula": "As2Se3", "space_group": "C2/m", "property": "pair of antisites", "of": {"defect": "As and Se on each other's sites", "charge": 0}, "method": {"name": "r²SCAN+rVV10 supercell, relaxed in a fixed cell", "program": "dft", "known_error": "It wasn't checked against measurement; in seven tests a larger cell changed it by up to 0.34 eV, and may change it by more where the two atoms aren't neighbours or leave their sites."}, "notes": ["Two nearby atoms of unlike elements, from among As and Se, were exchanged in a supercell of 60 atoms that repeats every 11.2 Å, and all atoms were relaxed in the fixed cell.", "Only the neutral defect was calculated, though in a crystal with a gap a charged one may cost less.", "An element's sites are numbered in the order in which the structure lists them.", "The remaining notes are on the crystal's structure and ground state.", "The measured crystal that matches it was made under high pressure, and may be only metastable at normal pressure.", "A real form can lie above another if it is made at high pressure or temperature. DFT can also misrank two forms, as r²SCAN puts rutile above anatase, and hcp Co above bcc."], "caution": "The crystal's structure or ground state is in some doubt; see the notes after the results.", "values": {"energy_to_exchange_two_nearby_atoms_eV": 1.22}, "structure": {"cell": {"a": 13.679, "b": 3.734, "c": 9.503, "beta": 94.74}, "sites": [["As", "4i", 0.1154, 0, 0.4328], ["As", "4i", 0.2955, 0, 0.8623], ["Se", "4i", 0.1309, 0, 0.9661], ["Se", "4i", 0.2728, 0, 0.3346], ["Se", "4i", 0.4665, 0, 0.7111]], "relaxed_in": "r²SCAN+rVV10", "starting_structure": "a measured one from the Crystallography Open Database"}, "ground_state": {"method": "r²SCAN+rVV10", "program": "dft", "energy_above_hull_meV_per_atom": 14, "magnetic_order": "none"}, "notes_on_the_results": {"notes": ["The cheapest pair is As1–Se3 (2.52 Å), whose exchange takes 1.22 eV.", "The mean distance to the atoms that were nearest to each site goes from 2.49 to 2.48 Å with Se on As1's site (2 Se and 1 As) and from 2.52 to 2.55 Å with As on Se3's site (1 Se and 1 As).", "The crystal's gap in r²SCAN+rVV10 is 0.77 eV, and the swap leaves no level deep in it, and no free electrons or holes.", "A learned potential (PET-OMat) gave DFT its first guesses, and found no other low minimum by pushing the atoms around this pair, leaving aside any in which it goes back. Also relaxed: As2–Se3 (2.84 Å), 0.02 eV higher; As2–Se1 (2.62 Å), 0.14 eV higher; As2–Se1 (2.53 Å), 0.15 eV higher; As2–Se2 (2.75 Å), 0.16 eV higher; As1–Se2 (2.42 Å), 0.17 eV higher; As1–Se1 (4.86 Å), 0.53 eV higher; As1–Se1 (4.46 Å), 0.53 eV higher; As1–Se1 (5.05 Å), 0.59 eV higher. The relaxation kept any symmetry that the pair has, which may be all that stops its atoms from going back.", "The remaining notes are on the crystal's structure and ground state.", "The crystal lies 14 meV per atom above another structure of this formula, a measured one (COD 9011471) in space group P2_1/c, whose strongest bonds, judged by their lengths, form layers.", "At its size, the gap in r²SCAN+rVV10 is typically 20 to 40% too narrow, by our tests, and can be under half the real one."]}, "run_times": {"this_property": ["The learned potential PET-OMat, relaxations of a supercell with an antisite pair (60 atoms, 9 defect positions): 46 s on 16 vCPUs (Intel Xeon).", "r²SCAN+rVV10 relaxation in a fixed cell, 10 runs (60 atoms, 8 k-points): from 60 s (6 steps) to 1.9 min (8 steps) on 16 vCPUs (AMD EPYC), summing to 14 min.", "r²SCAN+rVV10 single point, 22 runs: from 9 s (10 atoms, 180 k-points) to 2.0 min (60 atoms, 8 k-points, spin-polarised) on 16 vCPUs (AMD EPYC), summing to 28 min.", "r²SCAN+rVV10 single point (10 atoms, 48 k-points): 8 s on 4 vCPUs (AMD EPYC).", "Together these used 12 vCPU-hours.", "Its runs, timed or not, include those on the perfect crystal."]}}